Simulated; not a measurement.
{"formula": "In3AlO6", "space_group": "R-3", "property": "surface energy and band edges", "of": {"face": "(1 0 -1 1)", "terminations": ["half a plane of In, with O at 0.27 Å and O at 1.01 Å beneath it as cut", "half a plane of In, with O at 0.29 Å and InO2 at 1.10 Å beneath it as cut"]}, "method": {"name": "r²SCAN on a slab, with HSE06 for the band edges that are marked so", "program": "dft", "known_error": "In our tests on ten faces, ionisation energies were on average 0.4 eV off in HSE06 and 0.8 in r²SCAN, and up to 1.1 and 1.7 too low (MgO), and seven faces' affinities 0.3 and 0.4 eV off on average, and up to 0.9 and 1.2; the surface energy is untested."}, "notes": ["The band edges are the crystal's own, and leave out the face's states in the gap, which either side may hold.", "The cut leaves half of one plane on each side, and a face that ends in a whole plane can have very different values.", "The cut breaks 13.1 In–O (2.13 to 2.26 Å) and 5.2 Al–O (1.92 to 1.94 Å) bonds per nm², for the two new faces together.", "The slab's two sides differ, so its energy and stress are their means, and any pair of numbers is in the order of the terminations.", "The slab is bare and stoichiometric. A learned potential (PET-OMat) chose its cut and starting positions, from which r²SCAN relaxed it, with its middle held. A reconstruction may have been missed.", "The remaining notes are on the crystal's structure and ground state.", "The gap of an oxide of Zn, Cd, In or tetravalent Sn in r²SCAN is often half the real one."], "caution": "Some of these results are doubtful; see the notes after them.", "values": {"mean_surface_energy_J_per_m2": 1.55, "ionisation_energy_eV": [6.32, 6.79], "electron_affinity_eV": [3.95, 4.42], "ionisation_energy_hse06_eV": [6.93, 7.46], "electron_affinity_hse06_eV": [3.6, 4.12], "filled_surface_states_above_valence_top_eV": 1.17, "empty_surface_states_below_conduction_bottom_eV": 0.39, "mean_tensile_surface_stress_averaged_over_directions_N_per_m": 1.3, "outer_atoms_move_out_from_slab_middle_A": [{"In": -0.19}, {"In": -0.36}]}, "structure": {"cell": {"a": 8.851, "c": 10.459}, "sites": [["In", "18f", 0.0422, 0.267, 0.2066], ["Al", "3a", 0, 0, 0], ["Al", "3b", 0, 0, 0.5], ["O", "18f", 0.0246, 0.1979, 0.4031], ["O", "18f", 0.0265, 0.1829, 0.8877]], "relaxed_in": "r²SCAN", "starting_structure": "a calculated one from the Alexandria database", "slab": {"atoms": 120, "thickness_A": 18.5, "surface_cell": {"a": 8.64, "b": 8.85, "gamma": 90.0}}}, "ground_state": {"method": "r²SCAN", "program": "dft", "energy_above_hull_meV_per_atom": 25, "magnetic_order": "none"}, "notes_on_the_results": {"notes": ["Relaxing forms new In–O bonds of 2.12 Å in place of severed ones.", "It moves O atoms by up to 1.4 Å, so the values are of a face that has rearranged, and may no longer end as it was cut.", "Another cut of this face, which the learned potential puts about as low or lower, wasn't calculated to the end or failed a check."]}, "run_times": {"this_property": ["The learned potential PET-OMat, first guess at the structure, which DFT may not use (20 atoms): 10 s on 4 vCPUs (AMD EPYC).", "The learned potential PET-OMat, screening and relaxations of candidate slabs, 5 runs: from 2.4 min (at most 200 atoms, 1 face) to 6.0 min (at most 128 atoms, 13 faces) on 16 vCPUs, summing to 19 min.", "r²SCAN relaxation in a fixed cell, 7 runs (cell with vacuum): from 39 s (120 atoms, 3 k-points, 5 steps) to 13 min (200 atoms, 18 k-points, 6 steps) on 16 vCPUs (AMD EPYC), summing to 26 min.", "r²SCAN single point, 24 runs: from 10 s (40 atoms, 36 k-points) to 18 min (200 atoms, 36 k-points, cell with vacuum) on 16 vCPUs (AMD EPYC), summing to 84 min.", "r²SCAN single point, 3 runs (20 atoms): from 10 s (4×4×4 k-mesh) to 16 s (72 k-points) on 4 vCPUs (AMD EPYC), summing to 41 s.", "r²SCAN single point with band energies, 3 runs (cell with vacuum): from 3.1 min (180 atoms, 8 k-points, bands at 11 k-points) to 20 min (200 atoms, 36 k-points, bands at 17 k-points) on 16 vCPUs (AMD EPYC), summing to 27 min.", "r²SCAN single point with band energies, 2 runs (20 atoms, bands at 1 k-point): 7 s (32 k-points) and 8 s (54 k-points) on 4 vCPUs (AMD EPYC).", "HSE06 single point with band energies (20 atoms, 54 k-points, bands at 2 k-points): 59 s on 16 vCPUs (Intel Xeon).", "HSE06 single point, 2 runs (120 atoms, cell with vacuum): 62 min (2 k-points) and 2.3 h (8 k-points) on 32 vCPUs.", "HSE06 single point (80 atoms, 4 k-points, cell with vacuum): 52 min on 16 vCPUs (AMD EPYC).", "Together these used 163 vCPU-hours.", "These runs were for 5 cuts of its faces together."]}}